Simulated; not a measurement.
{"series": "Ions by the loss of H from GaH(NMe2)ₙ, in the gas", "what_changes": "the number of NMe2 ligands, n", "about": "These values are gathered from the members' own records, and the series may have further members that aren't given here. A pair of members is compared in the methods that have both. The methods disagree on it if two put it in opposite orders, each by more than any stated margin, and it's otherwise too close to tell if one is within that margin. Signs are counted likewise. A percentage is null where the mean size is within the margin. Agreement between methods doesn't show that they're right.", "quantities": [{"quantity": "the threshold at 0 K of dissociative attachment, with the electron on what is lost, in eV", "methods_and_checks": ["A threshold is the least energy that an electron has to bring for the parts at rest, with no barrier or resonance calculated, and a negative one means that the step gives out energy. Single points in PySCF, in a triple-zeta basis with diffuse functions (quadruple zeta for CCSD(T)), on ωB97X-D3(BJ) structures, with a shared spin–orbit shift and, unless the value is vertical, zero-point energy. A member may never have been made. Each ion has the lowest form that any start reached. Other isomers weren't searched for, and may lie lower. Thresholds of attachment aren't checked against measurements."], "members": [{"member": "e⁻ + GaH → Ga + H⁻", "ωB97M-V": 2.03, "PBE0-D3(BJ)": 2.1, "r²SCAN-D4": 2.06, "B2GP-PLYP-D3(BJ)": 2.21, "CCSD(T)": 2.08}, {"member": "e⁻ + GaH(NMe2) → Ga(NMe2) + H⁻", "ωB97M-V": 0.51, "PBE0-D3(BJ)": 0.72, "r²SCAN-D4": 0.77, "B2GP-PLYP-D3(BJ)": 0.74, "CCSD(T)": 0.58}, {"member": "e⁻ + GaH(NMe2)2 → Ga(NMe2)2 + H⁻", "ωB97M-V": 2.74, "PBE0-D3(BJ)": 2.76, "r²SCAN-D4": 2.66, "B2GP-PLYP-D3(BJ)": 2.92, "CCSD(T)": 2.8}], "agreement": {"margin": 0.05, "all methods": {"on_each_member's_sign": {"agree": 3, "disagree": 0}, "on_each_pair's_order": {"agree": 3, "disagree": 0}}, "PBE0-D3(BJ) against ωB97M-V": {"on_each_member's_sign": {"agree": 3, "disagree": 0}, "on_each_pair's_order": {"agree": 3, "disagree": 0}, "mean_difference": 0.1, "mean_absolute_difference_as_percent_of_the_mean_size": 5.7, "mean_absolute_difference_in_changes_between_members_as_percent_of_their_mean_size": 8.5}, "r²SCAN-D4 against ωB97M-V": {"on_each_member's_sign": {"agree": 3, "disagree": 0}, "on_each_pair's_order": {"agree": 3, "disagree": 0}, "mean_difference": 0.07, "mean_absolute_difference_as_percent_of_the_mean_size": 7.0, "mean_absolute_difference_in_changes_between_members_as_percent_of_their_mean_size": 15.2}, "B2GP-PLYP-D3(BJ) against ωB97M-V": {"on_each_member's_sign": {"agree": 3, "disagree": 0}, "on_each_pair's_order": {"agree": 3, "disagree": 0}, "mean_difference": 0.197, "mean_absolute_difference_as_percent_of_the_mean_size": 11.2, "mean_absolute_difference_in_changes_between_members_as_percent_of_their_mean_size": 2.2}, "CCSD(T) against ωB97M-V": {"on_each_member's_sign": {"agree": 3, "disagree": 0}, "on_each_pair's_order": {"agree": 3, "disagree": 0}, "mean_difference": 0.06, "mean_absolute_difference_as_percent_of_the_mean_size": 3.4, "mean_absolute_difference_in_changes_between_members_as_percent_of_their_mean_size": 0.9}}}, {"quantity": "the threshold at 0 K of dissociative ionisation, in eV", "methods_and_checks": ["A threshold is the least energy that an electron has to bring for the parts at rest, with no barrier or resonance calculated, and a negative one means that the step gives out energy. Single points in PySCF, in a triple-zeta basis with diffuse functions (quadruple zeta for CCSD(T)), on ωB97X-D3(BJ) structures, with a shared spin–orbit shift and, unless the value is vertical, zero-point energy. A member may never have been made. Each ion has the lowest form that any start reached. Other isomers weren't searched for, and may lie lower. The check that follows covers only the members that are marked as within it. On 16 measured thresholds of dissociative ionisation (of halomethanes, three hydrides and three carbonyls), ωB97M-V is off by a mean of 0.25 eV (2.1%), which passes the limit of 3% that was set beforehand, as do its trends."], "members": [{"member": "e⁻ + GaH → Ga⁺ + H + 2 e⁻", "ωB97M-V": 8.71, "PBE0-D3(BJ)": 8.72, "r²SCAN-D4": 8.9, "B2GP-PLYP-D3(BJ)": 8.66, "CCSD(T)": 8.78}, {"member": "e⁻ + GaH(NMe2) → Ga(NMe2)⁺ + H + 2 e⁻", "ωB97M-V": 8.63, "PBE0-D3(BJ)": 8.59, "r²SCAN-D4": 8.78, "B2GP-PLYP-D3(BJ)": 8.68, "CCSD(T)": 8.83}, {"member": "e⁻ + GaH(NMe2)2 → Ga(NMe2)2⁺ + H + 2 e⁻", "ωB97M-V": 9.7, "PBE0-D3(BJ)": 9.57, "r²SCAN-D4": 9.66, "B2GP-PLYP-D3(BJ)": 9.56, "CCSD(T)": 9.71}], "agreement": {"margin": 0.05, "all methods": {"on_each_member's_sign": {"agree": 3, "disagree": 0}, "on_each_pair's_order": {"agree": 2, "disagree": 0, "too_close_to_tell": 1}}, "PBE0-D3(BJ) against ωB97M-V": {"on_each_member's_sign": {"agree": 3, "disagree": 0}, "on_each_pair's_order": {"agree": 3, "disagree": 0}, "mean_difference": -0.0533, "mean_absolute_difference_as_percent_of_the_mean_size": 0.7, "mean_absolute_difference_in_changes_between_members_as_percent_of_their_mean_size": 13.1}, "r²SCAN-D4 against ωB97M-V": {"on_each_member's_sign": {"agree": 3, "disagree": 0}, "on_each_pair's_order": {"agree": 3, "disagree": 0}, "mean_difference": 0.1, "mean_absolute_difference_as_percent_of_the_mean_size": 1.4, "mean_absolute_difference_in_changes_between_members_as_percent_of_their_mean_size": 21.5}, "B2GP-PLYP-D3(BJ) against ωB97M-V": {"on_each_member's_sign": {"agree": 3, "disagree": 0}, "on_each_pair's_order": {"agree": 2, "disagree": 0, "too_close_to_tell": 1}, "mean_difference": -0.0467, "mean_absolute_difference_as_percent_of_the_mean_size": 0.9, "mean_absolute_difference_in_changes_between_members_as_percent_of_their_mean_size": 17.8}, "CCSD(T) against ωB97M-V": {"on_each_member's_sign": {"agree": 3, "disagree": 0}, "on_each_pair's_order": {"agree": 2, "disagree": 0, "too_close_to_tell": 1}, "mean_difference": 0.0933, "mean_absolute_difference_as_percent_of_the_mean_size": 1.0, "mean_absolute_difference_in_changes_between_members_as_percent_of_their_mean_size": 17.8}}}, {"quantity": "the threshold at 0 K of dissociative attachment, with the electron on what remains, in eV", "methods_and_checks": ["A threshold is the least energy that an electron has to bring for the parts at rest, with no barrier or resonance calculated, and a negative one means that the step gives out energy. Single points in PySCF, in a triple-zeta basis with diffuse functions (quadruple zeta for CCSD(T)), on ωB97X-D3(BJ) structures, with a shared spin–orbit shift and, unless the value is vertical, zero-point energy. A member may never have been made. Each ion has the lowest form that any start reached. Other isomers weren't searched for, and may lie lower. Thresholds of attachment aren't checked against measurements."], "members": [{"member": "e⁻ + GaH → Ga⁻ + H", "note": "One determinant may give only part of the spin–orbit lowering of the free Ga⁻, so thresholds that produce it may be too high.", "ωB97M-V": 2.62, "PBE0-D3(BJ)": 2.35, "r²SCAN-D4": 2.32, "B2GP-PLYP-D3(BJ)": 2.54, "CCSD(T)": 2.55}, {"member": "e⁻ + GaH(NMe2)2 → Ga(NMe2)2⁻ + H", "ωB97M-V": 1.81, "PBE0-D3(BJ)": 1.78, "r²SCAN-D4": 1.77, "B2GP-PLYP-D3(BJ)": 1.85, "CCSD(T)": 1.87}], "agreement": {"margin": 0.05, "all methods": {"on_each_member's_sign": {"agree": 2, "disagree": 0}, "on_each_pair's_order": {"agree": 1, "disagree": 0}}, "PBE0-D3(BJ) against ωB97M-V": {"on_each_member's_sign": {"agree": 2, "disagree": 0}, "on_each_pair's_order": {"agree": 1, "disagree": 0}, "mean_difference": -0.15, "mean_absolute_difference_as_percent_of_the_mean_size": 6.8, "mean_absolute_difference_in_changes_between_members_as_percent_of_their_mean_size": 29.6}, "r²SCAN-D4 against ωB97M-V": {"on_each_member's_sign": {"agree": 2, "disagree": 0}, "on_each_pair's_order": {"agree": 1, "disagree": 0}, "mean_difference": -0.17, "mean_absolute_difference_as_percent_of_the_mean_size": 7.7, "mean_absolute_difference_in_changes_between_members_as_percent_of_their_mean_size": 32.1}, "B2GP-PLYP-D3(BJ) against ωB97M-V": {"on_each_member's_sign": {"agree": 2, "disagree": 0}, "on_each_pair's_order": {"agree": 1, "disagree": 0}, "mean_difference": -0.02, "mean_absolute_difference_as_percent_of_the_mean_size": 2.7, "mean_absolute_difference_in_changes_between_members_as_percent_of_their_mean_size": 14.8}, "CCSD(T) against ωB97M-V": {"on_each_member's_sign": {"agree": 2, "disagree": 0}, "on_each_pair's_order": {"agree": 1, "disagree": 0}, "mean_difference": -0.005, "mean_absolute_difference_as_percent_of_the_mean_size": 2.9, "mean_absolute_difference_in_changes_between_members_as_percent_of_their_mean_size": 16.0}}}]}